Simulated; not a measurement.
{"step": "SiCH3* + H* → CH4* + Si*", "face": "hexagonal MoSi₂(10-11)", "about": "Part of a network of reactions for the thermal atomic layer deposition of MoSi2 on itself. The slab was cut from the crystal at rev-vdW-DF2's lattice (a = 4.612, c = 6.600 Å), and is 6.8 Å thick, with its lowest 45% of atoms held and Si outermost. In rev-vdW-DF2 it had the lowest surface energy, by only 0.7%, of 24 endings of 6 low-index faces that aren't polar, each in its smallest cell, at chemical potentials midway between those of the film's equilibria with its two neighbouring solids. In rev-vdW-DF2's tests of this slab with Cl, CO and an adatom, a finer k-mesh than the energies' moved an energy of adsorption by up to 0.02 eV (1.5%), a wider cell (where the site was the same) by 0.02 eV (1.3%), and more held layers by 0.03 eV (2.0%), where the percentages are of those energies' mean size. The solid MoSi2 of a cycle's reactions is the usual form, against which this one's static energy is +0.028 eV an atom in rev-vdW-DF2. The film is taken to be this form of the crystal, though it may grow in another, or be amorphous.", "method": "Plane-wave PAW DFT in our DFT code. rev-vdW-DF2 made the structures and vibrations, from starts that learned potentials proposed, and r²SCAN+rVV10, optB88-vdW and RPBE are single points on those structures. optB88-vdW is close kin to rev-vdW-DF2, so their agreement shows little, and RPBE has no dispersion, so it binds large fragments too weakly. A star marks what is adsorbed. Each fragment is alone in its cell on a clean face, where a film that grows is crowded and rough. Energies are electronic, with no zero-point energy unless they say so. The slab is Mo18Si42, with its lowest 27 atoms held, in a cell of 1.07 nm² by 22.5 Å, with a dipole correction. Its k-mesh is 2×2 shifted for structures and 3×3 for energies, which are extrapolated from a Gaussian smearing of 0.2 eV. Each energy had a search for lower electronic states. rev-vdW-DF2's also tested for a magnet, and the other methods have spin only where it found one. Wavenumbers are with the slab held still, so by the reduced mass the stretch of a bond to one of its atoms is too low, by up to about half where that atom is much the lighter. Reactants and products are each at their lowest found, and apart, from runs that aren't among those timed here. Atoms count as bonded within 1.22 times the sum of their covalent radii plus 0.1 Å, and hollows of different stacking aren't told apart.", "search": "The learned potential PET-MAD began 18 scans and 40 guesses with the bonds half made, and refined the lowest, which it also tried at 24 other places. Another learned potential climbed from 32 copies of the lowest tops. DFT tried 2 of the lowest paths, and a lower one may exist. Moves between sites and conformers are taken to be faster than the step. One calculator jumped between all these structures, which is the likely cause of any warning on its trajectory's energy.", "known_errors": ["Against 15 barriers of small molecules on Ru, Rh, Ir and NiAl, derived from measurements (three are those of functionals that match molecular beams, one of them RPBE), the mean absolute error was 0.41 eV (46% of the mean size) in rev-vdW-DF2, 0.50 (55%) in r²SCAN+rVV10, 0.35 (39%) in optB88-vdW and 0.16 (18%) in RPBE. On average rev-vdW-DF2 put the 7 from the gas 0.56 eV (77%) too low, the 5 splittings on the surface 0.29 eV (31%) too low and the 3 recombinations 0.28 eV (22%) too high. In rev-vdW-DF2, 29 differences between them of over 0.2 eV (0.87 on average) were 58% off, and 86% had the right sign. So rev-vdW-DF2 missed our pass mark (0.2 eV and 25%, with differences under 50% off and 85% right in sign). RPBE met it. Trends between faces are barely tested. No measured case had a halogen, a precursor or a large ligand, or was on Mo or a silicide.", "A random 162 steps were searched again on PET-MAD alone, about three times as hard and from another seed. In rev-vdW-DF2 its top was over 0.1 eV lower (about 14% of a typical barrier) in 24, and that much higher in 11. Only 10 of the lower ones were converged saddles that lead to the products, and those were at most 0.5 eV lower.", "As a test of the program alone, VASP made r²SCAN+rVV10 single points on the same structures for 1099 steps of smaller fragments without spin. Its barriers differed from our DFT code's by a mean 0.004 eV (0.6% of their mean size), and by at most 0.03."], "outcome": "The top is a saddle that was converged on DFT's forces, with a negative curvature along its mode. DFT relaxations from its two sides gave the structures before and after it. Those could stop at 0.05 eV/Å, so either may be a shelf and no true minimum.", "top_above_the_reactants_eV": {"rev-vdW-DF2": 2.11, "r²SCAN+rVV10": 2.31, "optB88-vdW": 2.18, "RPBE": 2.09, "range": "0.22 eV, 10% of their mean size (0.20 eV without RPBE)"}, "reaction_energy_eV": {"rev-vdW-DF2": 0.43, "r²SCAN+rVV10": 0.54, "optB88-vdW": 0.38, "RPBE": 0.21, "range": "0.33 eV, 85% of their mean size (0.16 eV without RPBE)", "signs": "agree"}, "rates": {"about": "By transition-state theory, at kT/h over the highest in free energy of the top and the two sides, with no tunnelling, diffusion or count of equivalent paths. Where two fragments meet, a constant is per site, and is to be multiplied by both coverages. The adsorbate's atoms vibrate harmonically on a rigid slab, with imaginary modes and those under 50 cm⁻¹ raised to that, which understates the entropy of what is loosely bound.", "°C": [200, 300, 400], "forward": {"rev-vdW-DF2_zero_point_change_to_the_top_eV": -0.07, "rev-vdW-DF2_prefactor_over_the_top_at_300_°C_per_s": "8.0e+12", "log10_rate_constant_per_s": {"rev-vdW-DF2": [-8.9, -5.0, -2.3], "r²SCAN+rVV10": [-11.0, -6.8, -3.8], "optB88-vdW": [-9.7, -5.7, -2.9], "RPBE": [-8.6, -4.8, -2.1], "range": [2.4, 2.0, 1.7], "range_without_RPBE": [2.1, 1.8, 1.5]}}, "backward": {"rev-vdW-DF2_zero_point_change_to_the_top_eV": -0.14, "rev-vdW-DF2_prefactor_over_the_top_at_300_°C_per_s": "3.1e+10", "log10_rate_constant_per_s": {"rev-vdW-DF2": [-5.9, -3.1, -1.1], "r²SCAN+rVV10": [-6.9, -3.9, -1.8], "optB88-vdW": [-7.3, -4.2, -2.0], "RPBE": [-8.0, -4.8, -2.6], "range": [2.1, 1.7, 1.5], "range_without_RPBE": [1.4, 1.1, 0.9]}}}, "in_rev-vdW-DF2": {"apart": {"SiCH3*": "Si to 2 Mo and 3 Si", "H*": "H to 1 Mo and 1 Si", "CH4*": "no bond to the slab", "Si*": "Si to 1 Mo and 4 Si"}, "along_the_path": {"before": {"eV_against_the_top_on_the_structures_mesh": -1.96, "parting_C1–Si5_Å": 1.88, "forming_C1–H6_Å": 3.06, "bonded": "Si to 2 Mo and 3 Si; H to 1 Si"}, "top": {"eV_against_the_top_on_the_structures_mesh": 0.0, "parting_C1–Si5_Å": 2.2, "forming_C1–H6_Å": 1.39, "bonded": "Si to 2 Mo and 3 Si; H to 1 Si"}, "after": {"eV_against_the_top_on_the_structures_mesh": -1.37, "parting_C1–Si5_Å": 4.75, "forming_C1–H6_Å": 1.1, "bonded": "Si to 2 Mo and 3 Si"}}, "at_the_top": {"bonds_to_the_slab_Å": {"Si5–Si(s)": [2.43, 2.65, 2.81], "Si5–Mo(s)": [2.51, 2.63], "H6–Si(s)": [1.87]}, "own_bonds_Å": {"C1–H2": 1.1, "C1–H3": 1.1, "C1–H4": 1.1, "C1–Si5": 2.2, "C1–H6": 1.39}, "bader_charge_e": 0.07, "bader_charges_e": {"C1": -0.42, "H2": 0.07, "H3": 0.05, "H4": 0.06, "Si5": 0.31, "H6": 0.01}, "work_function_eV": {"clean": 5.07, "with_it": 4.47}, "d_band_centre_of_the_bonded_atoms_when_clean_eV": -0.19, "largest_move_of_a_slab_atom_Å": 0.22, "wavenumbers_cm-1": "1329i 85 104 142 216 233 270 456 518 691 967 1114 1317 1381 1470 2895 2928 3051", "structure_Å": "C1 0.00 0.00 2.32; H2 1.02 -0.04 2.75; H3 -0.56 0.83 2.76; H4 -0.45 -0.96 2.64; Si5 -0.98 -0.36 0.39; H6 0.65 0.56 1.23; Mo(s) 0.20 -1.07 -1.71; Mo(s) -1.25 1.72 -1.19; Si(s) 1.23 1.16 -0.44; Si(s) -2.01 -2.40 -0.44; Si(s) -3.50 0.36 0.01"}}, "run_times": ["a search for a fragment's poses with the learned potential PET-MAD (65 atoms): 156 s on 16 vCPUs (Intel Xeon).", "a search for a step's saddles with the learned potential PET-MAD (66 atoms): 963 s on 16 vCPUs (AMD EPYC).", "rev-vdW-DF2 search for a saddle and its ends in our DFT code, with the learned potential PET-MAD choosing the steps (66 atoms): 437 s on 16 vCPUs (AMD EPYC).", "rev-vdW-DF2 relaxation of a slab in our DFT code (60 atoms): 35 s on 16 vCPUs (Intel Xeon).", "rev-vdW-DF2 single point on a slab in our DFT code, with a search for lower electronic states, 3 runs (60 to 66 atoms): 17 to 220 s each on 16 vCPUs (AMD EPYC).", "r²SCAN+rVV10 single point on a slab in our DFT code, with a search for lower electronic states, 2 runs (60 to 66 atoms): 61 to 62 s each on 16 vCPUs (AMD EPYC).", "optB88-vdW single point on a slab in our DFT code, with a search for lower electronic states, 2 runs (60 to 66 atoms): 101 to 124 s each on 16 vCPUs (Intel Xeon).", "RPBE single point on a slab in our DFT code, with a search for lower electronic states, 2 runs (60 to 66 atoms): 22 to 34 s each on 16 vCPUs (AMD EPYC, Intel Xeon).", "searches for saddles and their ends with a learned potential, and not DFT (66 atoms): 16 s on one shared H100.", "rev-vdW-DF2 force constants of an adsorbate by finite differences in our DFT code (66 atoms): 304 s on 16 vCPUs (AMD EPYC)."]}